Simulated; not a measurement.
{"material": "amorphous SiO₂/largely crystalline HfO₂ with an oxide layer of 50% Nb and 50% Y", "family": "dipole layers between amorphous silica and largely crystalline hafnia", "design": {"dopant": "Nb", "codopant": "Y", "share": 50}, "added_cations_1e14_per_cm2": {"Nb": 3.63, "Y": 3.63}, "method": "Learned potentials made this structure. NEP89 quenched the two films, and PET-MAD relaxed them, and then, with every mass set to 25 u, melted the middle of the stack at 5000 K, held it at 3200 K for 4.5 ps, cooled it to 1400 K in 9 ps and then to 100 K, and relaxed it. r²SCAN at 500 eV (PAW, Γ point, dipole correction) then relaxed it for up to 12 steps, towards 0.12 eV/Å. Atoms tagged 0 stayed where the potentials put them, and those tagged 2 moved as one body. The undoped stacks' and crystalline oxides' values were calculated beforehand in the DFT code, with the same PAW files. A threshold shift is the vacuum step of a blank, which is the same stack with a layer of HfO₂, less this stack's.", "check_against_measurements": "This method missed its check: for six elements, differences between mean shifts were 0.32 V off, where 0.25 was allowed and predicting no change gives 0.44. That supports a large change's direction, and not its size. The other quantities are unchecked. No measured shift was compared for Nb. Measured with Y alone, in other stacks: −0.14 V for 0.1 nm of its oxide, and −0.22 V for 0.7 nm (Zheng et al., IEEE Transactions on Electron Devices, 2022).", "limits": "There is no silicon channel, gate metal or fixed charge, and the layer was put at the interface by hand. The potentials have no explicit long-range electrostatics. PET-MAD's energies favour large dipoles more than r²SCAN's do, so it probably exaggerates differences between layers. The slab's free faces can set its gap. The melt's height is fixed by an assumed volume for each oxide, which the added thickness mostly repeats.", "note": "This is one small glass. Its step scatters from glass to glass by 0.6 to 1.2 V, depending on the layer, so only the mean of many is a prediction. A state's shares are as the DFT code divides it among the atoms, and another division would give other shares.", "zero_of_the_shifts": "The blank only adds HfO₂ to HfO₂, which should shift nothing, yet its vacuum step lies 0.26 ± 0.05 V from that of the stack with no layer, for an unknown cause. So the zero of these shifts is unsure by about that much, and those from the blank were mostly more negative than the measured ones. This layer's mean shift is negative from the blank and positive from the stack with no layer, so the calculation doesn't show which way it moves a threshold.", "threshold_shift_of_all_cells_V": {"mean": -0.158, "standard_error": 0.061, "cells": 126, "mean_from_the_stack_with_no_layer": 0.104}, "r2SCAN": {"vacuum_step_hafnia_less_silica_eV": -0.566, "slab_gap_eV": 3.408, "highest_filled_state_shares": {"Si": 0.0, "O": 0.95, "Hf": 0.04, "Nb": 0.0, "Y": 0.0}, "lowest_empty_state_shares": {"Si": 0.0, "O": 0.31, "Hf": 0.03, "Nb": 0.64, "Y": 0.02}, "threshold_shift_V": -0.83, "largest_force_left_eV_per_angstrom": 0.071, "dopants": {"Nb": {"effective_coordination_number": 4.87, "oxygen_bond_angstrom": 1.941, "share_of_its_oxygens_on_Si": 0.05, "share_of_its_oxygens_on_Hf": 0.53}, "Y": {"effective_coordination_number": 5.26, "oxygen_bond_angstrom": 2.249, "share_of_its_oxygens_on_Si": 0.18, "share_of_its_oxygens_on_Hf": 0.47}}, "Si_O_Si_bridges": 46, "oxygens_on_one_Si": 4, "O_O_bonds": 0}, "structure_from_the_learned_potentials": {"cell_angstrom": [10.5, 10.5, 29.0], "elements": "Si O O Si O O O O O O O O O O Si O O O O Si O Si O Si O O O Si O O Si O Si Si O O O O O Si O O Si Si Si Si Si O O O O O O Si Si O O O Si Si Si Si O O O O O O Si Si O O O O Hf O O Hf Hf O O Hf O O O O O Hf Hf O O Hf Hf O O Hf O O O O O Hf O O O Hf Hf Hf O O Hf O O O Hf O O O O O O O O Hf O Hf Hf Hf Hf O O O O O O O O Hf Hf Hf Hf O O O Nb O Nb O O Y O O O O Y Nb O O O O Y O O O O Nb O Y", "tags": "100111110011010010000000101011011001100100010100000110010011110011111001221221222221111112221121211121212221121212221122112211212111221212221111111111111111111111111111", "positions_angstrom": [[5.494, 5.104, 9.656], [6.033, 1.217, 6.067], [3.886, 8.082, 8.383], [3.225, 3.384, 10.62], [2.995, 6.808, 12.309], [0.526, 5.638, 11.634], [10.243, 0.741, 9.552], [7.023, 4.708, 9.885], [4.447, 2.524, 7.793], [1.002, 2.716, 5.03], [4.726, 3.777, 10.207], [7.342, 2.084, 10.687], [8.086, 0.843, 7.753], [1.683, 7.398, 9.622], [3.244, 1.565, 8.323], [6.092, 9.52, 7.599], [10.251, 4.558, 13.754], [9.304, 9.105, 7.802], [6.905, 5.936, 5.795], [1.547, 9.244, 5.634], [5.449, 5.414, 8.046], [9.769, 4.477, 8.263], [0.288, 3.91, 7.162], [2.596, 6.413, 5.757], [6.606, 10.486, 12.159], [10.462, 9.365, 5.355], [8.039, 10.05, 10.018], [6.982, 0.121, 6.769], [4.977, 6.403, 16.405], [2.438, 4.748, 10.233], [2.14, 1.703, 5.645], [4.144, 3.943, 15.78], [4.584, 6.744, 12.186], [4.805, 9.402, 8.57], [7.857, 9.764, 5.701], [9.042, 3.335, 9.14], [0.299, 2.896, 11.445], [8.753, 5.523, 7.572], [1.642, 5.239, 5.159], [2.73, 1.159, 12.51], [5.622, 3.816, 5.894], [9.032, 7.354, 5.738], [8.516, 5.862, 6.008], [7.781, 0.604, 11.236], [4.952, 2.414, 6.243], [0.063, 1.28, 11.112], [9.152, 8.893, 6.166], [4.192, 6.049, 5.737], [2.104, 0.169, 5.093], [2.278, 7.878, 5.052], [9.487, 4.816, 5.147], [2.742, 2.104, 9.733], [8.8, 2.933, 19.664], [5.515, 5.344, 6.41], [2.284, 7.912, 8.134], [5.211, 9.526, 10.127], [2.138, 6.531, 7.312], [2.01, 1.713, 7.281], [9.01, 10.433, 8.765], [1.291, 5.884, 10.158], [10.186, 4.256, 12.178], [7.984, 3.54, 10.364], [3.814, 0.082, 8.161], [1.738, 9.137, 7.237], [0.1, 5.422, 9.226], [1.425, 0.61, 11.661], [5.085, 6.313, 10.672], [3.973, 0.158, 12.168], [5.215, 9.716, 11.732], [0.465, 4.179, 5.572], [3.65, 2.209, 5.295], [5.202, 8.264, 12.477], [7.34, 10.098, 23.904], [2.092, 3.087, 23.921], [7.64, 8.288, 19.785], [2.093, 10.092, 23.909], [4.536, 6.584, 23.97], [2.569, 8.426, 19.854], [5.965, 3.087, 22.429], [9.78, 3.091, 23.967], [7.34, 3.094, 23.897], [0.72, 10.092, 22.437], [9.782, 6.594, 23.961], [9.427, 4.752, 18.078], [6.624, 7.816, 18.089], [8.8, 10.044, 20.165], [1.01, 3.25, 20.128], [5.016, 3.155, 18.822], [7.782, 4.757, 19.815], [2.092, 6.594, 23.919], [4.536, 3.082, 23.965], [0.722, 3.094, 22.446], [2.344, 4.917, 19.891], [8.829, 0.968, 18.107], [10.105, 4.842, 22.152], [4.683, 10.368, 18.159], [2.129, 8.34, 21.957], [1.013, 10.132, 20.34], [6.24, 10.041, 20.034], [1.549, 5.583, 18.057], [7.377, 8.342, 21.952], [10.333, 6.683, 18.535], [10.103, 8.343, 22.146], [0.938, 6.506, 20.327], [2.132, 4.844, 21.964], [8.635, 8.342, 23.534], [3.384, 1.335, 23.542], [7.568, 1.169, 19.83], [6.38, 4.756, 18.396], [7.378, 4.85, 21.948], [2.33, 1.514, 19.846], [4.535, 10.084, 23.968], [6.26, 6.601, 20.311], [9.782, 10.092, 23.96], [8.632, 1.342, 23.531], [7.375, 1.343, 21.946], [9.733, 7.707, 13.787], [9.124, 8.386, 18.295], [10.104, 1.345, 22.147], [4.849, 1.335, 22.146], [3.223, 10.095, 16.806], [3.584, 3.182, 20.272], [4.854, 4.838, 22.155], [3.384, 8.334, 23.543], [3.461, 10.279, 19.916], [5.049, 6.543, 18.614], [8.632, 4.842, 23.534], [10.303, 9.998, 18.7], [5.966, 10.088, 22.435], [5.871, 10.184, 16.484], [6.286, 1.579, 18.2], [9.944, 6.8, 16.361], [2.128, 1.347, 21.958], [4.852, 8.336, 22.152], [3.797, 4.744, 18.257], [7.342, 6.593, 23.913], [6.862, 3.638, 15.294], [0.723, 6.593, 22.443], [5.971, 6.588, 22.44], [3.387, 4.835, 23.548], [1.862, 10.364, 15.564], [2.021, 5.689, 15.263], [3.547, 6.572, 20.089], [3.697, 1.707, 18.251], [2.492, 4.592, 16.601], [3.104, 2.726, 12.109], [9.862, 8.445, 15.429], [9.157, 2.719, 16.405], [1.177, 3.321, 16.817], [8.925, 4.806, 15.584], [7.266, 6.204, 15.233], [1.36, 8.638, 14.77], [9.228, 0.829, 11.977], [2.381, 1.073, 14.072], [1.26, 6.699, 13.549], [5.642, 5.057, 15.121], [8.788, 6.507, 19.93], [1.144, 8.375, 18.441], [0.073, 10.121, 16.439], [0.829, 1.344, 18.407], [7.53, 1.06, 16.31], [5.172, 5.726, 13.364], [8.65, 4.187, 11.696], [6.337, 3.037, 20.361], [8.21, 9.397, 15.495], [10.022, 2.777, 18.066], [4.143, 8.358, 18.471], [6.405, 8.142, 15.993]]}, "structure_after_r2SCAN": {"cell_angstrom": [10.5, 10.5, 29.0], "elements": "Si O O Si O O O O O O O O O O Si O O O O Si O Si O Si O O O Si O O Si O Si Si O O O O O Si O O Si Si Si Si Si O O O O O O Si Si O O O Si Si Si Si O O O O O O Si Si O O O O Hf O O Hf Hf O O Hf O O O O O Hf Hf O O Hf Hf O O Hf O O O O O Hf O O O Hf Hf Hf O O Hf O O O Hf O O O O O O O O Hf O Hf Hf Hf Hf O O O O O O O O Hf Hf Hf Hf O O O Nb O Nb O O Y O O O O Y Nb O O O O Y O O O O Nb O Y", "tags": "100111110011010010000000101011011001100100010100000110010011110011111001221221222221111112221121211121212221121212221122112211212111221212221111111111111111111111111111", "positions_angstrom": [[5.548, 5.151, 9.648], [6.033, 1.217, 6.067], [3.886, 8.082, 8.383], [3.256, 3.446, 10.565], [3.082, 6.815, 12.166], [0.594, 5.652, 11.572], [10.28, 0.742, 9.504], [7.07, 4.744, 9.901], [4.447, 2.524, 7.793], [1.002, 2.716, 5.03], [4.766, 3.841, 10.211], [7.363, 2.12, 10.706], [8.086, 0.843, 7.753], [1.661, 7.437, 9.599], [3.244, 1.565, 8.323], [6.092, 9.52, 7.599], [10.466, 4.535, 13.668], [9.304, 9.105, 7.802], [6.905, 5.936, 5.795], [1.547, 9.244, 5.634], [5.449, 5.414, 8.046], [9.769, 4.477, 8.263], [0.288, 3.91, 7.162], [2.596, 6.413, 5.757], [6.658, 10.513, 12.147], [10.462, 9.365, 5.355], [8.069, 10.08, 10.013], [6.982, 0.121, 6.769], [5.252, 6.399, 16.085], [2.465, 4.778, 10.097], [2.14, 1.703, 5.645], [4.617, 3.83, 15.652], [4.668, 6.787, 12.088], [4.805, 9.402, 8.57], [7.857, 9.764, 5.701], [9.05, 3.333, 9.134], [0.363, 2.913, 11.335], [8.753, 5.523, 7.572], [1.642, 5.239, 5.159], [2.785, 1.236, 12.43], [5.622, 3.816, 5.894], [9.032, 7.354, 5.738], [8.516, 5.862, 6.008], [7.828, 0.64, 11.224], [4.952, 2.414, 6.243], [0.121, 1.297, 11.051], [9.152, 8.893, 6.166], [4.192, 6.049, 5.737], [2.104, 0.169, 5.093], [2.278, 7.878, 5.052], [9.487, 4.816, 5.147], [2.772, 2.136, 9.721], [9.204, 2.942, 19.346], [5.515, 5.344, 6.41], [2.284, 7.912, 8.134], [5.246, 9.546, 10.111], [2.138, 6.531, 7.312], [2.01, 1.713, 7.281], [9.026, 10.44, 8.752], [1.311, 5.908, 10.102], [10.291, 4.263, 12.107], [8.019, 3.569, 10.378], [3.814, 0.082, 8.161], [1.738, 9.137, 7.237], [0.099, 5.447, 9.197], [1.485, 0.638, 11.603], [5.169, 6.429, 10.562], [4.035, 0.235, 12.107], [5.261, 9.763, 11.71], [0.465, 4.179, 5.572], [3.65, 2.209, 5.295], [5.25, 8.314, 12.464], [7.757, 10.121, 23.524], [2.509, 3.11, 23.541], [8.022, 8.292, 19.372], [2.51, 10.115, 23.529], [4.953, 6.607, 23.59], [2.956, 8.448, 19.482], [6.382, 3.11, 22.05], [10.197, 3.114, 23.587], [7.757, 3.118, 23.517], [1.137, 10.116, 22.057], [10.198, 6.618, 23.581], [9.802, 4.767, 17.778], [6.995, 7.846, 17.672], [9.179, 10.02, 19.801], [1.406, 3.271, 19.727], [5.417, 3.186, 18.431], [8.193, 4.792, 19.429], [2.509, 6.618, 23.54], [4.953, 3.105, 23.585], [1.139, 3.117, 22.066], [2.753, 4.944, 19.535], [9.216, 0.986, 17.798], [10.522, 4.865, 21.772], [5.08, 10.397, 17.832], [2.546, 8.363, 21.577], [1.419, 10.132, 19.973], [6.629, 10.06, 19.634], [1.962, 5.608, 17.688], [7.794, 8.365, 21.572], [10.748, 6.697, 18.161], [10.52, 8.366, 21.766], [1.351, 6.545, 19.947], [2.548, 4.868, 21.584], [9.052, 8.366, 23.154], [3.801, 1.358, 23.162], [7.954, 1.191, 19.468], [6.815, 4.779, 17.978], [7.795, 4.873, 21.568], [2.747, 1.533, 19.478], [4.952, 10.108, 23.588], [6.679, 6.61, 19.917], [10.198, 10.116, 23.58], [9.048, 1.365, 23.151], [7.792, 1.366, 21.566], [9.957, 7.856, 13.564], [9.513, 8.391, 17.829], [10.521, 1.369, 21.767], [5.266, 1.359, 21.766], [3.557, 10.106, 16.544], [3.993, 3.202, 19.905], [5.271, 4.862, 21.775], [3.801, 8.357, 23.163], [3.86, 10.301, 19.575], [5.426, 6.574, 18.258], [9.049, 4.865, 23.154], [10.666, 10.004, 18.371], [6.383, 10.111, 22.055], [6.173, 10.242, 16.111], [6.687, 1.602, 17.838], [10.388, 6.73, 15.978], [2.545, 1.37, 21.578], [5.269, 8.359, 21.772], [4.198, 4.786, 17.957], [7.759, 6.617, 23.534], [7.21, 3.627, 14.97], [1.14, 6.616, 22.063], [6.388, 6.612, 22.06], [3.804, 4.859, 23.168], [2.128, 10.348, 15.389], [2.542, 5.565, 14.895], [3.949, 6.607, 19.742], [4.095, 1.731, 17.898], [2.905, 4.541, 16.305], [3.13, 2.809, 12.054], [10.108, 8.487, 15.241], [9.522, 2.729, 16.125], [1.546, 3.318, 16.552], [9.164, 4.816, 15.449], [7.532, 6.215, 14.96], [1.633, 8.624, 14.604], [9.29, 0.87, 11.933], [2.457, 1.189, 13.985], [1.401, 6.671, 13.491], [5.964, 5.037, 14.852], [9.195, 6.558, 19.545], [1.533, 8.4, 18.052], [0.308, 10.186, 16.159], [1.23, 1.313, 18.054], [7.882, 1.086, 15.974], [5.347, 5.725, 13.147], [8.734, 4.206, 11.689], [6.738, 3.075, 19.968], [8.461, 9.434, 15.225], [10.422, 2.757, 17.764], [4.535, 8.382, 18.12], [6.61, 8.194, 15.59]]}, "run_times": ["melt and quench of 2 cells with the learned potential PET-MAD, 64 runs (168 atoms): 2,430 to 6,181 s each on 4 vCPUs (AMD EPYC, Intel Xeon).", "r²SCAN relaxation, 128 runs (168 atoms): 105 to 1,023 s each on 16 vCPUs (AMD EPYC, Intel Xeon).", "HSE06 single point, 4 runs (168 atoms): 433 to 1,474 s each on 16 vCPUs (AMD EPYC, Intel Xeon)."]}